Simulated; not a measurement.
{"formula": "CeHSe", "space_group": "P6_3/mmc", "property": "electric field gradients and quadrupole couplings", "method": {"name": "r²SCAN", "program": "dft", "known_error": "In our tests on 74 crystals, none a known magnet or with a U, 83 quadrupole couplings lay typically 10% from the measured ones, but small ones can be far off, and in four salts with nearly degenerate d orbitals Fe's Mössbauer splittings were mostly 1.6 to 3 times too large."}, "notes": ["The gradients are for atoms at rest. Vzz is the tensor's principal value of largest size. A coupling is the size of eQVzz/h, for the isotope's tabulated quadrupole moment Q (Stone, IAEA, INDC(NDS)-0833, 2021).", "Spin–orbit coupling is left out, which can move the gradients at and beside Ce. In our tests it moved some heavy elements' by next to nothing, and Bi's in Bi₂Se₃ by over half.", "The gradients are those of the magnetic state, whose order, uneven filling of the orbitals or slight distortion can give a site a gradient or an asymmetry that the structure's symmetry forbids. Where it makes a site's atoms differ, the largest is given. An NQR line leaves out the hyperfine field of that order, which would split it.", "Our tests had no ²H.", "The remaining notes are on the crystal's structure and ground state.", "r²SCAN leaves the 4f electron of trivalent Ce at the Fermi level, which can make an insulator a metal. A partly filled 4f shell has several states in r²SCAN, and a calculation can end in one that is up to 0.1 eV per atom above the lowest.", "Beside the open 4f shell of trivalent Ce, Eu or Yb, the gap in r²SCAN usually opens at the 4f levels, and was 4 to 8 times too narrow in our tests on five oxides.", "r²SCAN can choose the wrong magnetic order, or give one to a crystal that really has none."], "caution": "The crystal's structure or ground state is in some doubt; see the notes after the results.", "structure": {"cell": {"a": 4.06, "c": 8.002}, "sites": [["Ce", "2c", "1/3", "2/3", 0.25], ["H", "2d", "1/3", "2/3", 0.75], ["Se", "2a", 0, 0, 0]], "relaxed_in": "r²SCAN", "starting_structure": "a calculated one from the Materials Project"}, "values": {"sites": {"Ce": {"Vzz_1e21_V_per_m2": null}, "H": {"Vzz_1e21_V_per_m2": -0.38, "asymmetry": 0.0, "Vzz_axis": "along c", "isotope": "2H", "quadrupole_coupling_size_MHz": 0.027, "highest_NQR_line_MHz": 0.02}, "Se": {"Vzz_1e21_V_per_m2": 3.0, "asymmetry": 0.12}}}, "ground_state": {"method": "r²SCAN", "program": "dft", "energy_above_hull_meV_per_atom": 0, "magnetic_order": "ferromagnetic", "kind_of_order_is_decided_in_this_method": false}, "notes_on_the_results": {"notes": ["In 10²¹ V/m², Vzz comes out as +8.6 (asymmetry 0.10) at Ce. That isn't given as a value, since the f shell may be partly filled, and this calculation can't be relied on for which of its orbitals are filled.", "The remaining notes are on the crystal's structure and ground state.", "The magnetic order is undecided, since the lowest states are too close to rank with confidence.", "The gap depends on the order: in r²SCAN and on the same k-points, another state, with opposed spins and no net moment, has a gap that is 0.22 eV wider.", "A distortion to a lower symmetry strains the crystal by up to 0.4% and shifts atoms by up to 0.02 Å, which is averaged out in the structure that is given."]}, "run_times": {"this_property": ["r²SCAN single point with electric field gradients (24 atoms, 96 k-points, spin-polarised): 89 s on 16 vCPUs (AMD EPYC)."]}}